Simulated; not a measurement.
{"formula": "Ca6In2N", "space_group": "Fm-3m", "property": "magnetic moments under pressure", "method": {"name": "r²SCAN, from cells of slightly less and more volume with the shape and atoms relaxed, at 0 K", "program": "dft", "known_error": "In our tests of r²SCAN on three strongly magnetic metals, the net moment's fall with pressure was within 12% of the measured one in two of them, but three times too small in YFe₂, and in 29 crystals whose d ln m/d ln V was 1 or more, another meta-GGA found no magnetic order in half, and typically differed by a factor of two in the rest."}, "notes": ["The remaining notes are on the crystal's structure and ground state.", "r²SCAN can give a metal moments that are too large, or that the real one lacks, and can choose the wrong order."], "caution": "Some of these results are doubtful; see the notes after them.", "values": {"log_moment_slope_with_log_volume": -0.08, "hydrostatic_bulk_modulus_GPa": 34.7}, "structure": {"cell": {"a": 10.037}, "sites": [["Ca", "24e", 0.2372, 0, 0], ["In", "8c", 0.25, 0.25, 0.25], ["N", "4a", 0, 0, 0]], "relaxed_in": "r²SCAN", "starting_structure": "a calculated one from the Alexandria database"}, "ground_state": {"method": "r²SCAN", "program": "dft", "energy_above_hull_meV_per_atom": 0, "magnetic_order": "ferromagnetic", "kind_of_order_is_decided_in_this_method": false}, "notes_on_the_results": {"notes": ["With 2% less and more volume (steps of 0.02 in ln V), and the shape and atoms relaxed, in the same magnetic order, the pressure changes by +0.72 and −0.66 GPa, which is a bulk modulus of 34.7 GPa.", "The integral of the spin density's size, which is 0.18 μB per atom, changes by +0.01% when squeezed and by −0.33% when stretched, so d ln m/d ln V is −0.08. The net moment changes by 0.000 and −0.005 μB per formula unit.", "In this method a strain lowers the structure's energy, so it is mechanically unstable, and these results are for it with its symmetry kept.", "The remaining notes are on the crystal's structure and ground state.", "The magnetic order is undecided, since a rougher run with opposed spins, which are slight within the atomic spheres, ended near or below parallel spins and wasn't followed up."]}, "run_times": {"this_property": ["r²SCAN relaxation in a fixed cell, 3 runs (9 atoms, 7×7×7 k-mesh, spin-polarised): from 11 s (1 step) to 15 s (3 steps) on 16 vCPUs (AMD EPYC), summing to 41 s."]}}